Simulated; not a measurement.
{"formula": "ZrAs2Se", "space_group": "P4mm", "property": "relaxed structure and formation energy", "method": {"name": "r²SCAN+rVV10", "program": "dft", "known_error": "On layered crystals in our tests, it missed measured formation enthalpies by 0.08 eV per atom and volumes by 1.9% on average. Its competing phases and elements may have used any of our builds. Put on one zero, their energies agreed within 0.13 meV per atom in nine of ten, but about one magnetic run in fifty ended in another state."}, "notes": ["The hull is built from a list of measured and predicted phases of these elements, in the same method. Most of those were relaxed by a learned potential and then loosely by DFT, which in a few left the potential's cell as it was.", "In our tests the cohesive energies of 22 transition metals missed by 0.4 eV per atom on average, and a compound carries its elements' errors in proportion.", "The states at the Fermi level are averaged over about 0.1 eV.", "The formation energy is relative to ω-Zr (lower in r²SCAN+rVV10 than its usual form), grey As and trigonal Se.", "Our list of phases has no other structure of this formula, so none was compared."], "structure": {"cell": {"a": 3.632, "c": 6.881}, "sites": [["Zr", "1a", 0, 0, 0], ["As", "2c", 0.5, 0, 0.3236], ["Se", "1b", 0.5, 0.5, 0.8394]], "relaxed_in": "r²SCAN+rVV10", "before_relaxation": {"source": "a calculated one from the Alexandria database", "space_group": "Pm", "cell": {"a": 3.673, "b": 3.67, "c": 7.517, "beta": 95.4}, "sites": [["Zr", "1a", 0, 0, 0], ["As", "1a", 0.4418, 0, 0.6994], ["As", "1b", 0.9416, 0.5, 0.701], ["Se", "1b", 0.5282, 0.5, 0.1477]]}}, "values": {"formation_energy_eV_per_atom": -0.854, "energy_above_hull_meV_per_atom": 127, "cohesive_energy_eV_per_atom": 4.55, "band_gap_eV": 0.0, "states_at_fermi_level_per_eV_per_atom": 0.16, "unenhanced_sommerfeld_coefficient_mJ_per_K2_per_mol_of_atoms": 0.38, "density_g_per_cm3": 5.85, "volume_Å3_per_atom": 22.7, "magnetic_order": "none", "dimensions_of_bonding": 2, "is_polar": true, "nearest_neighbours_Å": {"As–As": 2.57, "Zr–Se": 2.8}, "neighbours": {"Zr": "4 Se at 2.80 Å and 4 As at 2.87 Å", "As": "4 As at 2.57 Å and 2 Zr at 2.87 Å", "Se": "4 Zr at 2.80 Å"}, "shortest_distances_of_other_pairs_Å": {"Zr–Zr": 3.63}, "lowest_mixture_of_other_formulas": [{"formula": "ZrAsSe", "space_group": "Immm", "share_of_atoms": 0.75, "formation_energy_eV_per_atom": -1.308, "structure_is_from": "Alexandria"}, {"formula": "As", "share_of_atoms": 0.25}], "energy_above_that_mixture_meV_per_atom": 127}, "notes_on_the_results": {"notes": ["DFT reaches this structure both by itself and after a learned potential has taken the relaxation's first steps. No distortion of lower symmetry was looked for, except any that an order of spins or orbitals brings, so the crystal may be unstable against one.", "The crystal's relaxation began in space group Pm with 4 atoms in the primitive cell, and ended within 0.03 Å of the higher symmetry of space group P4mm.", "Through its 4 As and 4 Se, Zr shares faces with 4 Zr, and corners with 4 Zr.", "The strongest bonds, judged by their lengths, form layers, and the shortest contact between those is As–Se at 3.99 Å.", "No moments survive from a start with parallel spins.", "Its electrons could fill whole bands, but these overlap the next by at least 0.91 eV."]}, "run_times": {"relaxation_and_ground_state": ["The learned potential PET-MAD, first guess at the structure, which DFT may not use (4 atoms): 19 s on 4 vCPUs (Intel Xeon).", "r²SCAN+rVV10 single point, 4 runs (4 atoms): from 8 s (360 k-points, light settings) to 16 s (360 k-points, spin-polarised, light settings) on 4 vCPUs (Intel Xeon), summing to 52 s.", "r²SCAN+rVV10 relaxation, 3 runs (4 atoms): from 13 s (160 k-points, 6 steps) to 31 s (180 k-points, 8 steps) on 4 vCPUs (Intel Xeon), summing to 65 s.", "r²SCAN+rVV10 relaxation, 2 runs (4 atoms): 14 s (400 k-points, 8 steps) and 36 s (2,352 k-points, 7 steps) on 16 vCPUs (AMD EPYC).", "r²SCAN+rVV10 single point with band energies, 2 runs (4 atoms, 486 k-points): 10 s (bands at 631 k-points) and 41 s (bands at 2,124 k-points) on 16 vCPUs.", "r²SCAN+rVV10 single point with band energies, 2 runs (4 atoms, 486 k-points): 16 s (bands at 68 k-points) and 16 s (bands at 70 k-points) on 4 vCPUs (Intel Xeon).", "Together these used 38 vCPU-minutes."]}}